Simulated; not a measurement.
{"formula": "BeSnAsP", "space_group": "I2_12_12_1", "property": "vacancy", "of": {"defect": "P vacancy", "charge": 0}, "method": {"name": "r²SCAN supercell, relaxed in a fixed cell", "program": "dft", "known_error": "In 25 pure metals the vacancy's energy was 0.3 eV from the measured one on average and up to 1.1 eV off, and five vacancies other than O's in compounds with a gap were 0.2 to 1.1 eV too low; no alloy or metallic compound was checked, and of magnetic compounds only two oxides, whose O vacancies were 0.3 and 0.9 eV too high."}, "notes": ["It is in a supercell of 64 atoms that repeats every 11.0 Å.", "In the compound the chemical potential of P is at most its element's, and wherever it is lower, the vacancy costs less by as much.", "Only the neutral defect was calculated, though in a crystal with a gap a charged one may cost less.", "The values leave out spin–orbit coupling."], "structure": {"cell": {"a": 5.509, "b": 5.508, "c": 11.087}, "sites": [["Be", "4c", 0, 0.25, 0.1321], ["Sn", "4c", 0, 0.25, 0.6268], ["As", "4b", 0.25, 0.443, 0], ["P", "4a", 0.2026, 0, 0.25]], "relaxed_in": "r²SCAN", "starting_structure": "a calculated one from the Open Quantum Materials Database"}, "values": {"formation_energy_with_its_atom_put_in_its_element_eV": 2.22, "the_same_with_no_atom_moved_eV": 3.14, "element_as": "black P (space group Cmce; measured enthalpies usually start from red P or else from white P, which lies higher)", "change_of_net_moment_muB": 1.0}, "ground_state": {"method": "r²SCAN", "program": "dft", "energy_above_hull_meV_per_atom": 8, "magnetic_order": "none"}, "notes_on_the_results": {"notes": ["Relaxing moves the nearest atoms: 2 Be by 0.49 Å outwards; 2 Sn by 0.32 Å inwards. The only distance that shortens by 0.4 Å or more, to under 3.6 Å, is Sn–Sn, from 3.88 to 3.30 Å.", "The crystal's gap in r²SCAN is 0.99 eV, and the vacancy leaves 1.0 empty states in it, about 0.7 eV above the valence band. Its filled levels lie up to about 0.2 eV above the valence band, so any electrons that it frees lie there or lower.", "A learned potential (PET-OMat) gave DFT its first guess, and found no other low minimum by pushing the atoms around this vacancy. From the undistorted crystal, DFT reached the same energy.", "The remaining notes are on the crystal's structure and ground state.", "At its size, the gap in r²SCAN is typically 20 to 40% too narrow, by our tests, and can be under half the real one."]}, "run_times": {"this_property": ["The learned potential PET-OMat, relaxations of a supercell with a vacancy (63 atoms, 1 defect position): 37 s on 16 vCPUs (AMD EPYC).", "r²SCAN relaxation in a fixed cell, 5 runs (6 k-points): from 24 s (64 atoms, 4 steps) to 51 s (63 atoms, spin-polarised, 4 steps) on 16 vCPUs (Intel Xeon), summing to 3.2 min.", "r²SCAN single point, 7 runs: from 13 s (8 atoms, 288 k-points) to 2.2 min (63 atoms, 36 k-points, spin-polarised) on 16 vCPUs (Intel Xeon), summing to 6.3 min.", "r²SCAN single point (8 atoms, 48 k-points): 9 s on 4 vCPUs (Intel Xeon).", "Together these used 2.7 vCPU-hours.", "Its runs, timed or not, include those on the perfect crystal, but not any shared ones behind its element's energy."]}}